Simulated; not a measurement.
{"formula": "YGaO3", "space_group": "Pnma", "property": "surface energy and band edges", "of": {"face": "(0 0 1)", "termination": "O, with 2 O at 1.05 Å and Y at 1.98 Å beneath it as cut"}, "method": {"name": "r²SCAN on a slab, with HSE06 for the band edges that are marked so", "program": "dft", "known_error": "In our tests on ten faces, ionisation energies were on average 0.4 eV off in HSE06 and 0.8 in r²SCAN, and up to 1.1 and 1.7 too low (MgO), and seven faces' affinities 0.3 and 0.4 eV off on average, and up to 0.9 and 1.2; the surface energy is untested."}, "notes": ["The band edges are the crystal's own, and leave out the face's states in the gap.", "The cut isn't flat, but goes round some atoms.", "The slab is bare and stoichiometric. A learned potential (PET-OMat) chose its cut and starting positions, from which r²SCAN relaxed it, with its middle held. A reconstruction may have been missed.", "The remaining notes are on the crystal's structure and ground state.", "The gap in r²SCAN is typically 20 to 30% too narrow, by our tests."], "caution": "Some of these results are doubtful; see the notes after them.", "values": {"surface_energy_J_per_m2": 1.56, "ionisation_energy_eV": 6.24, "electron_affinity_eV": 1.43, "ionisation_energy_hse06_eV": 6.91, "electron_affinity_hse06_eV": 1.09, "gap_at_face_eV": 3.15, "filled_surface_states_above_valence_top_eV": 0.11, "empty_surface_states_below_conduction_bottom_eV": 1.55, "tensile_surface_stress_averaged_over_directions_N_per_m": 4.4, "outer_atoms_move_out_from_slab_middle_A": {"O": -1.41}}, "structure": {"cell": {"a": 5.535, "b": 7.547, "c": 5.256}, "sites": [["Y", "4c", 0.0671, 0.25, 0.4821], ["Ga", "4a", 0, 0, 0], ["O", "4c", 0.4651, 0.25, 0.6057], ["O", "8d", 0.197, 0.5543, 0.6952]], "relaxed_in": "r²SCAN", "starting_structure": "a calculated one from the Materials Cloud three-dimensional crystals database, as copied in the data set Massive Atomic Diversity", "slab": {"atoms": 120, "thickness_A": 15.8, "surface_cell": {"a": 7.55, "b": 11.07, "gamma": 90.0}}}, "ground_state": {"method": "r²SCAN", "program": "dft", "energy_above_hull_meV_per_atom": 31, "magnetic_order": "none"}, "notes_on_the_results": {"notes": ["Relaxing forms new Ga–O bonds of 1.99 Å in place of severed ones.", "It moves O atoms by up to 2.8 Å, so the values are of a face that has rearranged, and may no longer end as it was cut.", "The surface stress isn't converged with thickness: a thinner slab gives 2.1 N/m.", "The cut breaks 19.2 Ga–O (1.98 Å) and 14.4 Y–O (2.30 to 2.48 Å) bonds per nm², for the two new faces together."]}, "run_times": {"this_property": ["The learned potential PET-OMat, first guess at the structure, which DFT may not use (20 atoms): 8 s on 4 vCPUs (AMD EPYC).", "The learned potential PET-OMat, screening and relaxations of candidate slabs, 4 runs (at most 128 atoms): from 94 s (1 face) to 12 min (13 faces) on 16 vCPUs, summing to 19 min.", "r²SCAN relaxation in a fixed cell, 6 runs (cell with vacuum): from 1.7 min (40 atoms, 12 k-points, 6 steps) to 41 min (120 atoms, 6 k-points, 20 steps) on 16 vCPUs, summing to 69 min.", "r²SCAN single point, 5 runs: from 12 s (20 atoms, 72 k-points) to 1.9 min (40 atoms, 12 k-points, cell with vacuum) on 4 vCPUs, summing to 4.2 min.", "r²SCAN single point, 7 runs (cell with vacuum): from 28 s (60 atoms, 6 k-points) to 2.9 min (120 atoms, 6 k-points) on 16 vCPUs, summing to 9.3 min.", "r²SCAN single point with band energies, 3 runs (cell with vacuum): from 1.8 min (60 atoms, 12 k-points, bands at 22 k-points) to 13 min (120 atoms, 6 k-points, bands at 17 k-points) on 16 vCPUs, summing to 27 min.", "r²SCAN single point with band energies, 2 runs (20 atoms, bands at 1 k-point): 6 s (32 k-points) and 12 s (24 k-points) on 4 vCPUs.", "HSE06 single point with band energies (20 atoms, 24 k-points, bands at 2 k-points): 57 s on 16 vCPUs (AMD EPYC).", "HSE06 single point, 2 runs (6 k-points, cell with vacuum): 4.1 min (40 atoms) and 23 min (60 atoms) on 16 vCPUs (AMD EPYC).", "HSE06 single point (80 atoms, 4 k-points, cell with vacuum): 25 min on 32 vCPUs (AMD EPYC).", "Together these used 54 vCPU-hours.", "These runs were for 3 cuts of its faces together."]}}